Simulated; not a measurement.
{"formula": "VRu", "space_group": "Pm-3m", "property": "core-level shift in X-ray photoemission", "of": {"line": "Ru 3d", "reference": "ruthenium, in space group 194"}, "method": {"name": "r²SCAN without spin–orbit coupling, with a core electron lifted to the Fermi level on one atom in a supercell of 32 atoms, and the valence electrons relaxed (ΔSCF). Our own script subtracts the reference crystal's result", "program": "VASP 6.6.1", "known_error": "Our only tests on magnets were ten lines of Fe, Co, Ni, NiO, Co₃Sn₂S₂, CuBi₂O₄ and VN (to which r²SCAN gives moments), of which divalent Cu's lay 1.5 eV below the measured one, and the others from 0.7 below to 0.4 above, while in ionic oxides without moments most lines were about 1 eV too high."}, "notes": ["A positive shift is a higher binding energy than the reference's. The initial-state part is from the level's depth in the ground state, and the screening part is positive where the hole is screened less well than in the reference. Satellites, vibrations and surfaces are left out.", "The level's depth is from the crystal's own cell, and the screening part from two runs of the supercell with the same settings, with the hole and without. There the hole's atom is a species of its own, and the others may have softer PAW files.", "The reference was calculated at its measured structure.", "The remaining notes are on the crystal's structure and ground state.", "A real form can lie above another if it is made at high pressure or temperature. DFT can also misrank two forms, as r²SCAN puts rutile above anatase, and hcp Co above bcc.", "r²SCAN can give a metal moments that are too large, or that the real one lacks, and can choose the wrong order."], "values": {"binding_energy_from_the_fermi_level_eV": 280.09, "binding_energy_shift_eV": 0.09, "initial_state_part_eV": 0.18, "screening_part_eV": -0.09, "counted_from": "the Fermi level", "reference_counted_from": "the Fermi level"}, "structure": {"cell": {"a": 2.997}, "sites": [["V", "1a", 0, 0, 0], ["Ru", "1b", 0.5, 0.5, 0.5]], "relaxed_in": "r²SCAN", "starting_structure": "a calculated one from the Materials Project"}, "ground_state": {"method": "r²SCAN", "program": "our DFT code", "energy_above_hull_meV_per_atom": 16, "magnetic_order": "ferromagnetic"}, "notes_on_the_results": {"notes": ["The spins were started in the crystal's ferromagnetic order. The reference, ruthenium, is calculated with no moments allowed, so any shift includes what the moments themselves do.", "The remaining notes are on the crystal's structure and ground state.", "Another structure of this formula, one from OQMD in space group Pmma, lies 6 meV per atom below the crystal."]}, "run_times": {"this_property": ["VASP, r²SCAN ground state with its core levels, 2 runs (2 atoms): 35 s (9,216 k-points) and 43 s (8,788 k-points, spin-polarised) on 16 vCPUs.", "VASP, r²SCAN ΔSCF core-level binding energy from a ground state and a core-hole run, 2 runs (4×4×4 k-mesh): 7.2 min (36 atoms) and 10 min (32 atoms, spin-polarised) on 16 vCPUs.", "Together these used 5.0 vCPU-hours.", "Its runs, timed or not, include those on its reference."]}}